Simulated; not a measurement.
{"formula": "SrFeIrO5", "space_group": "P-1", "property": "altermagnetism and spin splitting", "method": {"name": "r²SCAN+U (U = 2.5 eV on Fe)", "program": "dft", "known_error": "Its classing of a given order agreed with a second analysis for all 137 antiferromagnets in our tests, so it is as sure as the calculated order and structure."}, "notes": ["The values leave out spin–orbit coupling.", "The remaining notes are on the crystal's structure and ground state.", "The magnetic orders were compared without spin–orbit coupling, which is strong on Ir, and can change which is lowest.", "r²SCAN+U can choose the wrong magnetic order, or give one to a crystal that really has none."], "caution": "The crystal's structure or ground state is in some doubt; see the notes after the results.", "structure": {"cell": {"a": 5.641, "b": 5.887, "c": 7.276, "alpha": 106.31, "beta": 100.65, "gamma": 108.7}, "sites": [["Sr", "2i", 0.3462, 0.6794, 0.2176], ["Fe", "2i", 0.3069, 0.6813, 0.7291], ["Ir", "1a", 0, 0, 0], ["Ir", "1b", 0, 0, 0.5], ["O", "2i", 0.0635, 0.9176, 0.2401], ["O", "2i", 0.0806, 0.692, 0.8846], ["O", "2i", 0.2534, 0.3444, 0.579], ["O", "2i", 0.2852, 0.8807, 0.5755], ["O", "2i", 0.3678, 0.2235, 0.0741]], "relaxed_in": "r²SCAN+U (U = 2.5 eV on Fe)", "starting_structure": "a calculated one from the Alexandria database"}, "values": {"is_altermagnet": false, "largest_spin_moment_within_a_sphere_μB": 3.65, "best_other_order_less_best_altermagnet_meV_per_magnetic_atom": -46}, "ground_state": {"method": "r²SCAN+U", "program": "dft", "energy_above_hull_meV_per_atom": 33, "magnetic_order": "antiferromagnetic"}, "notes_on_the_results": {"notes": ["In the calculated order, spins are parallel out to 3.42 Å, and opposed in all of the Fe–Ir2 pairs at 3.47 Å and in all at 3.55 Å. An element's sites are numbered as they come in the structure. The real crystal's pattern can be another.", "It isn't an altermagnet, since a translation takes one spin's atoms to the other's, which makes the two spins' bands the same at every k-point. Of the orders that were searched, the best altermagnet lies 46 meV per Fe or Ir atom higher. That compares the best order of each sort on the structure and k-points of the search's rougher runs, and so leaves out what each gains by relaxing.", "The remaining notes are on the crystal's structure and ground state.", "The crystal's relaxation began in space group C2/c with 16 atoms in the primitive cell, and didn't keep that symmetry.", "The ground state's band edges weren't searched for again with spin–orbit coupling, so its gap with that may be too wide.", "The crystal has moments on Ir, which has no U, and in our tests on such compounds so narrow a gap in r²SCAN+U was typically a seventh of HSE06's."]}}